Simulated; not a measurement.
{"formula": "CaHgGa2Cl8", "space_group": "R-3", "property": "refractive index and optical absorption", "method": {"name": "r²SCAN+rVV10 by independent particles, moved to HSE06's gap, without excitons, local fields, phonons or spin–orbit coupling", "program": "dft", "known_error": "In our tests on 54 crystals with direct gaps over 1.2 eV, it missed the refractive index measured below the gap by 3% on average, while Abbe numbers were about a quarter too high, and absorption near the edge was often only half the measured."}, "notes": ["Local fields would lower the index and the absorption most for light polarised perpendicular to its layers. In our tests on four layered semiconductors, that index less the one within the layers was 0.2 to 0.6 too high, so a large birefringence may be half the real one, and a small one many times too small or of the wrong sign. If p, d or f levels of Hg form a band edge, spin–orbit coupling mixes them, which can brighten a weak or forbidden transition, though not one that parity forbids.", "The onsets share the error of HSE06's gap. In our tests on 31 oxides and halides of Zn, Cd, Ga, In, Ge, Sn or Sb, HSE06's gap was nearly always narrower than the measured one, by 0.55 eV on average.", "Coordinates of k are in the reciprocal axes of the conventional cell.", "The remaining notes are on the crystal's structure and ground state.", "The gap of a halide in r²SCAN+rVV10 is typically 25 to 35% too narrow, by our tests."], "caution": "The crystal's structure or ground state is in some doubt; see the notes after the results.", "structure": {"cell": {"a": 6.417, "c": 27.342}, "sites": [["Ca", "3a", 0, 0, 0], ["Hg", "3b", 0, 0, 0.5], ["Ga", "6c", 0, 0, 0.2448], ["Cl", "6c", 0, 0, 0.1674], ["Cl", "18f", 0.014, 0.3262, 0.2758]], "relaxed_in": "r²SCAN+rVV10", "starting_structure": "a calculated one from the Alexandria database"}, "values": {"refractive_index_at_long_wavelengths": 1.8, "electronic_permittivity": 3.25, "refractive_index_at_589_nm": 1.84, "refractive_index_at_589_nm_by_polarisation": {"across c": 1.83, "along c": 1.86}, "birefringence_at_long_wavelengths": 0.025, "birefringence_at_589_nm": 0.028, "abbe_number": 30, "onset_of_direct_absorption_at_1_per_μm_eV": 3.51, "onset_above_band_gap_eV": 0.14, "onset_of_direct_absorption_at_10_per_μm_eV": 5.76, "direct_absorption_at_589_nm_per_μm": 0, "efficiency_of_an_ideal_solar_cell_0.5_μm_thick_by_direct_absorption_percent": 0.9}, "ground_state": {"method": "r²SCAN+rVV10", "program": "dft", "energy_above_hull_meV_per_atom": 51, "magnetic_order": "none"}, "notes_on_the_results": {"notes": ["Every transition is moved up by 0.60 eV, which makes the least direct gap 3.50 eV, as in HSE06. The band gap in HSE06 is 3.37 eV, and without phonons nothing is absorbed between the two.", "The transition across r²SCAN+rVV10's least direct gap, at the zone-boundary point k = (0, 0.5, 1), is forbidden or nearly so: its Kane energy 2|p|²/m is under 0.01 eV. The first transition at that point whose mean Kane energy is 1 eV or more lies 2.53 eV higher.", "The polarisations' onsets lie close together: their spread, from where one reaches 1 per μm to where all do, is 0.01 eV.", "Up to 11 eV, the mean ε₂, smoothed by 0.1 eV, has peaks of 0.31 at 3.9 eV, 3.3 at 6.8 eV and 4.8 at 8.5 eV.", "The remaining notes are on the crystal's structure and ground state.", "The crystal's relaxation moved far from the starting structure."]}, "run_times": {"this_property": ["HSE06 single point with band energies (12 atoms, 32 k-points, bands at 2 k-points): 23 s on 16 vCPUs (Intel Xeon).", "r²SCAN+rVV10 single point with independent-particle optics (12 atoms, 49 k-points, 120 bands, k·p interpolation between the k-points): 35 s on 4 vCPUs (Intel Xeon).", "r²SCAN+rVV10 single point with independent-particle optics (12 atoms, 49 k-points, 1 k-point for the optics, 31 empty bands): 28 s on 4 vCPUs (Intel Xeon).", "Together these used 10 vCPU-minutes."]}}